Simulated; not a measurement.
{"formula": "C28H26FeN4O18", "space_group": "P-1", "property": "orbital make-up of the electronic states", "method": {"name": "r²SCAN+rVV10, with Löwdin's projections of the states", "program": "our DFT code", "known_error": "In our tests on 61 crystals, our DFT code and VASP agreed within 0.05 eV on a centre and 1 point on a share nine times in ten, but another choice of orbitals often changes a share by 10 to 60% of itself, and typically moves a centre by 0.1 eV, or by 0.3 for an early metal's d and 0.7 for a metal's p."}, "notes": ["Our DFT code projects the states on free atoms' orbitals, made orthogonal by Löwdin's method, and our own script averages over energy, so counts and shares are approximate.", "A shell's centre is the mean energy of the middle 80% of its filled states, over all its element's atoms, and its marks are the means around their 10% and 90% points. Its count includes its share of the bonds, so a formally empty shell has one too.", "Energies are from the Fermi level, and states are counted down to −12 eV. A shell may have gaps between its marks, so its centre is a mean and needn't be a level. Weight in a distant band can pull a mark far out, and the centre too.", "Densities of states are of both spins, and are converged to about 5%, except beside narrow peaks and in dips. Those at the Fermi level are averaged over about 0.1 eV, so beside a steep edge they take in its tail.", "The rest of the states lies in shells that aren't named, such as most elements' outer s, or in no orbital, as between the atoms. Most metals' empty p shells aren't projected on, so their neighbours' counts and shares take in part of that weight.", "The remaining notes are on the crystal's structure and ground state.", "Without a U, r²SCAN+rVV10 can turn an insulating salt or complex with moments into a metal.", "r²SCAN+rVV10 can give a metal moments that are too large, or that the real one lacks, and can choose the wrong order."], "caution": "Some of these results are doubtful; see the notes after them.", "structure": {"cell": {"a": 6.552, "b": 9.988, "c": 10.762, "alpha": 101.89, "beta": 96.39, "gamma": 96.03}, "sites": [["N", "2i", 0.1416, 0.6043, 0.3231], ["N", "2i", 0.3472, 0.2977, 0.6383], ["H", "2i", 0.1102, 0.4992, 0.2792], ["H", "2i", 0.1235, 0.6641, 0.1503], ["H", "2i", 0.1667, 0.5531, 0.5004], ["H", "2i", 0.1819, 0.9124, 0.2525], ["H", "2i", 0.2312, 0.7941, 0.6195], ["H", "2i", 0.2629, -0.0106, 0.7085], ["H", "2i", 0.2518, 0.4632, 0.9608], ["H", "2i", 0.2708, 0.1069, 0.342], ["H", "2i", 0.3439, 0.2371, 0.8111], ["H", "2i", 0.3615, 0.8919, 0.0376], ["H", "2i", 0.3546, 0.3466, 0.46], ["H", "2i", 0.3832, 0.4034, 0.6814], ["H", "2i", 0.4019, 0.0574, 0.1078], ["Fe", "1a", 0, 0, 0], ["C", "2i", 0.0298, 0.2454, 0.1845], ["C", "2i", 0.1077, 0.2874, 0.065], ["C", "2i", 0.1458, 0.7008, 0.253], ["C", "2i", 0.17, 0.6374, 0.4516], ["C", "2i", 0.1809, 0.8383, 0.3127], ["C", "2i", 0.2068, 0.773, 0.5162], ["C", "2i", 0.2139, 0.8782, 0.4474], ["C", "2i", 0.2578, 0.0234, 0.5139], ["C", "2i", 0.2822, 0.0635, 0.6488], ["C", "2i", 0.2816, 0.1281, 0.4451], ["C", "2i", 0.3259, 0.2008, 0.7081], ["C", "2i", 0.3273, 0.2635, 0.5094], ["C", "2i", 0.3677, 0.6219, 0.8997], ["C", "2i", 0.4503, 0.6634, 0.781], ["O", "2i", 0.0237, 0.8835, 0.8273], ["O", "2i", 0.0215, 0.336, 0.2804], ["O", "2i", 0.1063, 0.1895, 0.969], ["O", "2i", 0.1641, 0.4122, 0.072], ["O", "2i", 0.3001, 0.976, 0.0669], ["O", "2i", 0.3095, 0.4892, 0.8827], ["O", "2i", 0.3575, 0.7066, 0.9978], ["O", "2i", 0.4526, 0.5681, 0.6854], ["O", "2i", 0.5074, 0.789, 0.7917]], "relaxed_in": "r²SCAN+rVV10", "starting_structure": "a measured one from the Crystallography Open Database"}, "values": {"filled_shells": {"N 2p": {"electrons_per_atom": 2.9, "centre_eV": -7.78, "lower_mark_eV": -11.3, "upper_mark_eV": -4.1}, "H 1s": {"electrons_per_atom": 0.5, "centre_eV": -8.23, "lower_mark_eV": -11.2, "upper_mark_eV": -5.6}, "Fe 3d": {"electrons_per_atom": 5.9, "centre_eV": -4.77, "lower_mark_eV": -7.8, "upper_mark_eV": -1.4}, "C 2p": {"electrons_per_atom": 2.2, "centre_eV": -6.83, "lower_mark_eV": -9.8, "upper_mark_eV": -3.4}, "O 2p": {"electrons_per_atom": 4.6, "centre_eV": -5.47, "lower_mark_eV": -9.4, "upper_mark_eV": -2.6}}, "states_at_the_fermi_level_per_eV_per_atom": 0.11, "mean_states_per_eV_per_atom_in_ranges_from_the_fermi_level": {"−1.5 to 0 eV": 0.009, "−0.3 to 0 eV": 0.043, "0 to 0.3 eV": 0.08, "0 to 1.5 eV": 0.062}, "shares_at_the_fermi_level_percent": {"Fe 3d": 54, "C 2p": 30, "N 2p": 10, "O 2p": 4, "the rest": 1}, "states_at_the_fermi_level_per_eV_per_atom_of_its_element": {"N 2p": 0.22, "H 1s": 0.001, "Fe 3d": 4.76, "C 2p": 0.094, "O 2p": 0.021}}, "ground_state": {"method": "r²SCAN+rVV10", "program": "our DFT code", "energy_above_hull_meV_per_atom": 178, "magnetic_order": "ferromagnetic", "kind_of_order_is_decided_in_this_method": false}, "notes_on_the_results": {"notes": ["What a shell has below the lowest energy that is counted, as in the 2s bands of N, O and F, is left out, so its count can be short. That limit may run through a band here, so the marks and centres of N 2p and H 1s may depend on it.", "Within 1.5 eV of the Fermi level the density of states, per eV and atom and averaged over about 0.1 eV, is highest (0.17) at +0.70 eV. It stays above half of that from +0.58 to +0.83 eV. Unaveraged, it is under 0.002, as in a gap or a very light band, from about −1.58 to −0.18 eV.", "The remaining notes are on the crystal's structure and ground state.", "Its volume ends 7% smaller and its cell's a ends 8% shorter than in the measured structure from which it began. The calculation leaves out thermal and zero-point expansion.", "The magnetic order is undecided, since the lowest states are too close to rank with confidence.", "The ground state's Fermi level lies about 0.1 eV above a gap of about 1.4 eV, with 1 electron between them for every 77 atoms, and about 0.9 eV below a gap of about 0.5 eV, with 6 holes between them for every 77 atoms."]}, "run_times": {"this_property": ["Our DFT code, r²SCAN+rVV10 single point with density of states (77 atoms, 96 k-points, 490-point k-mesh for the density of states, spin-polarised): 52 min on 32 vCPUs (Intel Xeon)."]}}